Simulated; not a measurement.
{"material": "AuSb₂ on BAs(110)", "family": "metallic compounds on III–V and II–VI semiconductors", "design": {"semiconductor": "BAs", "face": "(110)", "contact": "AuSb2"}, "name": "AuSb₂ on BAs(110)", "semiconductor": "BAs", "semiconductor_face": "(110)", "contact": "AuSb2", "contact_structure": "relaxed from COD 9016730", "contact_space_group": "Pa-3", "spin": "none, so any magnetic order is left out", "terminating_element": null, "segregated_element": null, "method": "Periodic cells of alternating semiconductor and contact, each with two interfaces and its own orientation of the contact, which takes the strain. The learned potential PET-MAD chose each cell's endings and arrangement. Our DFT code then relaxed all but the semiconductor's middle in r²SCAN (PAW, 480 eV). A barrier joins r²SCAN's Fermi level to the bulk's HSE06 band edges through the electrostatic potential in that middle, with spin–orbit coupling in the valence edge. It and the interface energy are means of the cell's two interfaces. The interface energy is against the bulk semiconductor and the strained contact, whose strain energy is the learned potential's, at the chemical potentials given, which are in the middle of any range that is left free, and against the pure element for any added atoms. That with no reservoir has each cell at the potentials that favour it least, of those that the two crystals allow. A relaxation has settled once its forces are under 0.12 eV/Å and the next step promises under 0.03 eV, or once they are under 0.35 eV/Å and two steps have gained under 0.03 eV.", "check_against_measurements": {"summary": "This method failed its comparison with measurements on such contacts. Against 47 published barriers of cleanly laid contacts on III–V crystals, nearly all pure metals and two on an antimony-covered face, it was 0.30 eV off (root mean square), and 0.19 eV too low on average. The difference between two contacts on one crystal was 0.22 eV off, which is worse than the 0.17 eV of predicting none, though the difference between two semiconductors under one metal did beat that. These compounds, the ordered alloys and interface energies are unchecked. So these values are this method's, and aren't known to be a real contact's.", "properties": {}}, "notes": ["with one cell, the barrier is that of the arrangement found, and another search could give a different one", "arsenic's chemical potential is against its layers as r²SCAN relaxed them, which lie much further apart than in grey arsenic", "every interface is clean and at 0 K; the search lets the outer 3 to 4 Å of each crystal mix, which for a reactive metal can take up most or all of the contact, as that may be only 11 Å thick", "the search is short and can miss the lowest arrangement, and the barriers have no image lowering or band bending", "the k-mesh is shifted to leave out the zone's centre, so states at a band's very edge aren't sampled; a negative barrier means that the Fermi level lies in the band, and its size is rough", "VASP supplied the band edges' small steps from the k-mesh to the true extrema, and the spin–orbit shift"], "caution": "Some of these results are doubtful; see the notes after them.", "electron_barrier_eV": 1.47, "hole_barrier_eV": 0.29, "hse06_band_gap_eV": 1.76, "interface_energy_J_per_m2": 1.13, "interface_energy_with_no_reservoir_J_per_m2": 1.18, "values_are": "means over the cells", "cells_without_a_result": 0, "barrier_standard_error_eV": 0.14, "barrier_standard_error_is": "from the 0.14 eV by which such a contact's cells usually scatter", "chemical_potentials_against_the_elements_eV": {"B": -0.1, "As": -0.1, "Au": -0.09, "Sb": -0.04}, "cells": [{"contact_face": "(110)", "contact_strains_percent": [0.5, 0.5], "area_angstrom2": 64.8, "formula": "As45Au13B43Sb22", "electron_barrier_eV": 1.47, "hole_barrier_eV": 0.29, "interface_energy_J_per_m2": 1.13, "rough_electron_barriers_at_the_semiconductors_upper_and_lower_faces_from_the_field_in_its_middle_eV": [1.38, 1.56], "k_mesh": [4, 4, 1], "largest_force_eV_per_angstrom": 0.096, "relaxation_settled": true, "thickest_mixed_layer_angstrom": 0.1, "contact_atoms": 35, "contact_atoms_over_3.6_angstrom_from_the_semiconductors": 22, "structure_from_the_learned_potential": {"lattice_angstrom": [[6.769, 0.0, 0.0], [0.0, 9.573, 0.0], [2.041, 2.739, 32.829]], "species": ["Sb", "Sb", "Au", "Au", "Sb", "Sb", "Au", "Sb", "Au", "Sb", "Au", "As", "As", "As", "B", "B", "B", "As", "As", "As", "B", "B", "As", "B", "B", "As", "B", "As", "B", "As", "B", "As", "B", "As", "B", "As", "B", "As", "B", "As", "B", "As", "B", "As", "B", "As", "B", "As", "B", "As", "B", "As", "B", "As", "B", "As", "B", "As", "B", "As", "B", "As", "B", "As", "B", "As", "B", "As", "B", "As", "B", "As", "B", "As", "B", "As", "B", "As", "B", "As", "B", "As", "B", "B", "As", "As", "B", "B", "As", "As", "As", "As", "B", "As", "B", "B", "As", "B", "Au", "As", "Au", "Sb", "Sb", "Sb", "Sb", "Sb", "Au", "Sb", "Au", "Sb", "Sb", "Au", "Au", "Sb", "Sb", "Sb", "Sb", "Sb", "Au", "Sb", "Au", "Sb", "Sb"], "cartesian_positions_angstrom": [[3.337, 8.856, -12.98], [5.162, 1.497, -12.961], [0.818, 5.37, -12.796], [0.934, 0.536, -13.022], [3.236, 5.821, -11.626], [1.904, 1.976, -10.811], [4.477, 2.674, -10.666], [6.753, 4.006, -10.563], [3.471, 8.324, -10.286], [6.716, 7.948, -10.074], [3.355, 4.694, -9.162], [5.047, 1.188, -8.516], [1.496, 6.284, -8.521], [5.302, 6.243, -8.507], [3.427, 9.479, -8.454], [0.041, 4.867, -8.423], [6.718, 9.531, -8.404], [1.695, 1.027, -8.388], [3.386, 3.563, -6.846], [6.773, 3.577, -6.819], [5.075, 2.373, -6.806], [1.695, 2.379, -6.798], [3.404, 8.365, -6.744], [1.678, 7.235, -6.709], [5.104, 7.203, -6.698], [6.755, 8.431, -6.663], [-0.002, 0.046, -5.018], [5.08, 5.956, -5.075], [0.004, 4.766, -5.094], [5.077, 1.221, -5.077], [3.392, 0.01, -5.068], [1.69, 5.968, -5.084], [3.381, 4.768, -5.118], [1.698, 1.21, -5.072], [1.692, 2.393, -3.384], [0.0, 8.376, -3.384], [1.692, 7.18, -3.384], [0.0, 3.59, -3.384], [5.077, 2.393, -3.384], [3.384, 8.376, -3.384], [5.077, 7.18, -3.384], [3.384, 3.59, -3.384], [3.384, 4.786, -1.692], [1.692, 1.197, -1.692], [3.384, 0.0, -1.692], [1.692, 5.983, -1.692], [0.0, 4.786, -1.692], [5.077, 1.197, -1.692], [0.0, 0.0, -1.692], [5.077, 5.983, -1.692], [5.077, 7.18, 0.0], [3.384, 3.59, 0.0], [5.077, 2.393, 0.0], [3.384, 8.376, 0.0], [1.692, 7.18, 0.0], [0.0, 3.59, 0.0], [1.692, 2.393, 0.0], [0.0, 8.376, 0.0], [0.0, 0.0, 1.692], [5.077, 5.983, 1.692], [0.0, 4.786, 1.692], [5.077, 1.197, 1.692], [3.384, 0.0, 1.692], [1.692, 5.983, 1.692], [3.384, 4.786, 1.692], [1.692, 1.197, 1.692], [1.692, 2.393, 3.384], [0.0, 8.376, 3.384], [1.692, 7.18, 3.384], [0.0, 3.59, 3.384], [5.077, 2.393, 3.384], [3.384, 8.376, 3.384], [5.077, 7.18, 3.384], [3.384, 3.59, 3.384], [3.386, 4.785, 5.08], [1.689, 1.2, 5.068], [3.387, 0.009, 5.073], [1.69, 5.974, 5.066], [-0.006, 4.779, 5.086], [5.08, 1.204, 5.08], [-0.002, -0.007, 5.087], [5.075, 5.981, 5.077], [1.709, 7.172, 6.726], [1.695, 2.402, 6.732], [3.368, 8.368, 6.752], [0.017, 8.353, 6.788], [5.058, 7.184, 6.776], [5.054, 2.411, 6.785], [3.367, 3.597, 6.784], [0.012, 3.602, 6.811], [5.022, 1.06, 8.365], [1.711, 1.282, 8.435], [0.017, 0.051, 8.418], [5.038, 5.901, 8.424], [0.049, 4.922, 8.435], [3.262, 9.502, 8.452], [1.774, 6.116, 8.479], [3.316, 4.722, 8.524], [2.583, 8.142, 10.281], [0.143, 8.908, 10.347], [2.864, 3.348, 10.314], [0.334, 4.11, 10.504], [5.188, 2.082, 10.746], [5.031, 7.157, 10.741], [2.318, 0.984, 11.816], [1.98, 6.814, 12.748], [6.26, 5.564, 12.759], [3.659, 4.472, 12.847], [6.471, 0.842, 12.921], [3.955, 0.755, 14.15], [0.433, 3.26, 14.104], [2.936, 7.946, 15.16], [2.967, 3.203, 15.267], [5.471, 6.764, 15.13], [0.405, 9.072, 15.177], [5.502, 3.197, 16.418], [2.146, 5.614, 16.445], [2.089, 1.9, 17.608], [6.307, 0.74, 17.542], [3.746, 9.123, 17.624], [6.397, 5.652, 17.58], [3.875, 5.761, 18.686], [0.34, 8.06, 18.971]]}, "structure_relaxed_in_r2scan": {"lattice_angstrom": [[6.769, 0.0, 0.0], [0.0, 9.573, 0.0], [1.96, 2.699, 32.816]], "species": ["Sb", "Sb", "Au", "Au", "Sb", "Sb", "Au", "Sb", "Au", "Sb", "Au", "As", "As", "As", "B", "B", "B", "As", "As", "As", "B", "B", "As", "B", "B", "As", "B", "As", "B", "As", "B", "As", "B", "As", "B", "As", "B", "As", "B", "As", "B", "As", "B", "As", "B", "As", "B", "As", "B", "As", "B", "As", "B", "As", "B", "As", "B", "As", "B", "As", "B", "As", "B", "As", "B", "As", "B", "As", "B", "As", "B", "As", "B", "As", "B", "As", "B", "As", "B", "As", "B", "As", "B", "B", "As", "As", "B", "B", "As", "As", "As", "As", "B", "As", "B", "B", "As", "B", "Au", "As", "Au", "Sb", "Sb", "Sb", "Sb", "Sb", "Au", "Sb", "Au", "Sb", "Sb", "Au", "Au", "Sb", "Sb", "Sb", "Sb", "Sb", "Au", "Sb", "Au", "Sb", "Sb"], "cartesian_positions_angstrom": [[3.381, 8.834, -12.886], [5.193, 1.476, -12.966], [0.85, 5.36, -12.812], [0.989, 0.542, -13.035], [3.268, 5.678, -11.635], [1.886, 1.983, -10.822], [4.452, 2.698, -10.692], [6.735, 4.001, -10.584], [3.496, 8.195, -10.23], [6.662, 7.927, -10.064], [3.356, 4.659, -9.124], [5.042, 1.177, -8.536], [1.489, 6.292, -8.522], [5.288, 6.236, -8.478], [3.414, 9.47, -8.48], [0.035, 4.863, -8.444], [6.709, 9.52, -8.417], [1.682, 1.014, -8.408], [3.377, 3.564, -6.832], [6.768, 3.576, -6.83], [5.068, 2.373, -6.823], [1.69, 2.368, -6.807], [3.402, 8.374, -6.74], [1.671, 7.235, -6.713], [5.103, 7.205, -6.69], [6.75, 8.436, -6.663], [-0.006, 0.047, -5.022], [5.078, 5.956, -5.073], [0.003, 4.763, -5.099], [5.071, 1.223, -5.083], [3.39, 0.014, -5.068], [1.688, 5.971, -5.086], [3.377, 4.767, -5.116], [1.695, 1.209, -5.073], [1.692, 2.393, -3.384], [0.0, 8.376, -3.384], [1.692, 7.18, -3.384], [0.0, 3.59, -3.384], [5.077, 2.393, -3.384], [3.384, 8.376, -3.384], [5.077, 7.18, -3.384], [3.384, 3.59, -3.384], [3.384, 4.786, -1.692], [1.692, 1.197, -1.692], [3.384, 0.0, -1.692], [1.692, 5.983, -1.692], [0.0, 4.786, -1.692], [5.077, 1.197, -1.692], [0.0, 0.0, -1.692], [5.077, 5.983, -1.692], [5.077, 7.18, 0.0], [3.384, 3.59, 0.0], [5.077, 2.393, 0.0], [3.384, 8.376, 0.0], [1.692, 7.18, 0.0], [0.0, 3.59, 0.0], [1.692, 2.393, 0.0], [0.0, 8.376, 0.0], [0.0, 0.0, 1.692], [5.077, 5.983, 1.692], [0.0, 4.786, 1.692], [5.077, 1.197, 1.692], [3.384, 0.0, 1.692], [1.692, 5.983, 1.692], [3.384, 4.786, 1.692], [1.692, 1.197, 1.692], [1.692, 2.393, 3.384], [0.0, 8.376, 3.384], [1.692, 7.18, 3.384], [0.0, 3.59, 3.384], [5.077, 2.393, 3.384], [3.384, 8.376, 3.384], [5.077, 7.18, 3.384], [3.384, 3.59, 3.384], [3.386, 4.792, 5.08], [1.686, 1.199, 5.07], [3.391, 0.019, 5.071], [1.687, 5.976, 5.068], [-0.008, 4.783, 5.089], [5.082, 1.212, 5.084], [-0.005, -0.003, 5.091], [5.075, 5.987, 5.085], [1.711, 7.189, 6.722], [1.693, 2.408, 6.737], [3.367, 8.382, 6.745], [0.014, 8.365, 6.794], [5.055, 7.191, 6.787], [5.055, 2.415, 6.797], [3.361, 3.599, 6.781], [0.016, 3.611, 6.813], [5.024, 1.059, 8.384], [1.709, 1.29, 8.447], [0.018, 0.057, 8.455], [5.042, 5.889, 8.427], [0.058, 4.932, 8.457], [3.266, 9.503, 8.47], [1.784, 6.126, 8.465], [3.318, 4.723, 8.533], [2.605, 8.13, 10.221], [0.132, 8.803, 10.354], [2.865, 3.347, 10.275], [0.333, 4.1, 10.521], [5.172, 2.136, 10.744], [5.013, 7.111, 10.752], [2.402, 0.888, 11.791], [2.003, 6.774, 12.734], [6.276, 5.547, 12.767], [3.663, 4.449, 12.832], [6.523, 0.771, 12.745], [4.013, 0.743, 14.162], [0.382, 3.173, 14.119], [2.922, 7.935, 15.112], [2.902, 3.178, 15.244], [5.508, 6.796, 15.109], [0.401, 9.126, 15.146], [5.463, 3.173, 16.412], [2.156, 5.619, 16.401], [2.099, 1.844, 17.603], [6.272, 0.737, 17.595], [3.746, 9.053, 17.598], [6.42, 5.63, 17.536], [3.897, 5.698, 18.631], [0.304, 8.053, 18.979]]}}], "notes_on_the_results": {"notes": ["at hole barriers under 0.23 eV the Fermi level is inside r²SCAN's own valence band, whose holes may hold the barrier up"]}, "run_times": ["structure search with the learned potential PET-MAD (123 atoms): 684 s on 16 vCPUs (Intel Xeon).", "r²SCAN relaxation in our DFT code (123 atoms): 103 s on 16 vCPUs (AMD EPYC).", "r²SCAN single point in our DFT code (123 atoms): 492 s on 16 vCPUs (AMD EPYC)."]}